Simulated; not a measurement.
{"material": "amorphous Ba₀.₆Ti₀.₄O₁.₄ on 4H-SiC", "family": "amorphous insulators on GaN and silicon carbide", "design": {"channel": "4H-SiC", "host": "Ba", "guest": "Ti", "share": 0.4, "nitrogen": 0}, "what": "one periodic stack of amorphous Ba₀.₆Ti₀.₄O₁.₄ and 4H-SiC(0001), with two interfaces", "formula": "Ba22Ti15C120H24O64Si120", "method": "Quenched from the melt with the learned potential PET-MAD, and partly relaxed in r²SCAN with the channel's inner planes held. The barriers use this stack's line-up, HSE06 edges for the channel, and dielectric-dependent PBE0 edges for the vibrating glass. The channel is two mirrored halves, whose backs are capped with hydrogen and face each other across a gap.", "check_against_measurements": {"summary": "Barriers for holes were compared with 18 photoemission values from three groups, mostly of simple oxides on GaN. A change of insulator within one group's values was 0.63 eV off, against 1.03 eV for predicting no change, but among the metal oxides alone it was hardly better than predicting no change. Barriers for electrons failed the same check (1.6 eV off, no better than no change), and oxynitrides, the interface's own dipole and the other properties are unchecked.", "properties": {"barrier for holes": {"bar": "missed, with an error in a change of 0.63 eV, where 0.5 was allowed and predicting no change gives 1.03", "least_change_taken_as_resolved": "0.65 eV"}}, "failed": {"barrier for electrons": "an error in a change of 1.63 eV, against a bar of 0.50 and 1.60 for predicting no change"}}, "known_limit": "Against 12 measured cases on GaN and SiC, ten of this method's conduction edges were within about 0.8 eV, as often high as low. MgO's was about 3 eV too low, and that of an oxide of Al and Ti 1.5 eV too high. So a change in the barrier for electrons between insulators was no better than predicting none.", "caveats": ["By our own rule, a cell is partly crystallised if its cations' strongest Bragg peak is over half a perfect crystal's. Glassy ones have 0.15 to 0.4 of it, and some lie between.", "The hybrid's gaps of these glasses can miss those of real films by about 2 eV either way. Silica's is 9.9 eV against a measured 8.9 (Afanas'ev and Stesmans, 2000), and MgO's barriers on GaN are 2.3 eV for holes and 0.1 for electrons, against a measured 1.2 and 2.8 (Supardan and colleagues, 2019)."], "quench_ps": 13.8, "partly_crystallised": false, "strongest_bragg_peak_of_the_cations": 0.209, "barriers_ev": {"electrons": 0.11, "holes": 2.39}, "r2scan_gap_at_one_k_point_ev": 1.794, "largest_force_left_ev_angstrom": 0.264, "structure_from_learned_potential": {"lattice_angstrom": [[9.228, 5.328, 0.0], [-9.228, 5.328, 0.0], [0.0, 0.0, 48.517]], "sites_fractional": [["Si", 0.9968, 0.4959, 0.5675], ["Si", 0.1617, 0.8392, 0.5655], ["Si", 0.997, 0.9988, 0.5663], ["Si", 0.1725, 0.3338, 0.5651], ["Si", 0.3314, 0.6671, 0.5632], ["Si", 0.3328, 0.1675, 0.5528], ["Si", 0.4992, 0.5044, 0.5659], ["Si", 0.6648, 0.8337, 0.5646], ["Si", 0.4953, 0.9986, 0.5657], ["Si", 0.6607, 0.3261, 0.5676], ["Si", 0.8313, 0.6658, 0.5671], ["Si", 0.8304, 0.1651, 0.5662], ["C", 0.1635, 0.6686, 0.5533], ["C", 0.3316, 0.9995, 0.5504], ["C", 0.1635, 0.1643, 0.5508], ["C", 0.3341, 0.5014, 0.5514], ["C", 0.4986, 0.8339, 0.5516], ["C", 0.4997, 0.3375, 0.5524], ["C", 0.6651, 0.6665, 0.5524], ["C", 0.8316, 0.9992, 0.5526], ["C", 0.6635, 0.1644, 0.5524], ["C", 0.8294, 0.496, 0.5538], ["C", 0.9952, 0.833, 0.552], ["C", 0.0016, 0.3319, 0.553], ["Si", 0.165, 0.6664, 0.5137], ["Si", 0.333, 0.9983, 0.5116], ["Si", 0.1641, 0.1657, 0.5117], ["Si", 0.3336, 0.5007, 0.5128], ["Si", 0.5005, 0.8338, 0.5129], ["Si", 0.5022, 0.3362, 0.5123], ["Si", 0.6666, 0.667, 0.5134], ["Si", 0.8326, 0.9993, 0.5135], ["Si", 0.667, 0.1666, 0.5137], ["Si", 0.8331, 0.499, 0.5143], ["Si", 0.9982, 0.8325, 0.5135], ["Si", 1.0, 0.3335, 0.5138], ["C", 0.1667, 0.5, 0.5001], ["C", 0.3333, 0.8333, 0.5001], ["C", 0.1667, 1.0, 0.5001], ["C", 0.3333, 0.3333, 0.5001], ["C", 0.5, 0.6667, 0.5001], ["C", 0.5, 0.1667, 0.5001], ["C", 0.6667, 0.5, 0.5001], ["C", 0.8333, 0.8333, 0.5001], ["C", 0.6667, 1.0, 0.5001], ["C", 0.8333, 0.3333, 0.5001], ["C", 0.0, 0.6667, 0.5001], ["C", 0.0, 0.1667, 0.5001], ["Si", 0.1667, 0.5, 0.461], ["Si", 0.3333, 0.8333, 0.461], ["Si", 0.1667, 1.0, 0.461], ["Si", 0.3333, 0.3333, 0.461], ["Si", 0.5, 0.6667, 0.461], ["Si", 0.5, 0.1667, 0.461], ["Si", 0.6667, 0.5, 0.461], ["Si", 0.8333, 0.8333, 0.461], ["Si", 0.6667, 1.0, 0.461], ["Si", 0.8333, 0.3333, 0.461], ["Si", 0.0, 0.6667, 0.461], ["Si", 0.0, 0.1667, 0.461], ["C", 0.1667, 0.6667, 0.448], ["C", 0.3333, 0.0, 0.448], ["C", 0.1667, 0.1667, 0.448], ["C", 0.3333, 0.5, 0.448], ["C", 0.5, 0.8333, 0.448], ["C", 0.5, 0.3333, 0.448], ["C", 0.6667, 0.6667, 0.448], ["C", 0.8333, 0.0, 0.448], ["C", 0.6667, 0.1667, 0.448], ["C", 0.8333, 0.5, 0.448], ["C", 0.0, 0.8333, 0.448], ["C", 0.0, 0.3333, 0.448], ["Si", 0.1667, 0.6667, 0.4091], ["Si", 0.3333, 0.0, 0.4091], ["Si", 0.1667, 0.1667, 0.4091], ["Si", 0.3333, 0.5, 0.4091], ["Si", 0.5, 0.8333, 0.4091], ["Si", 0.5, 0.3333, 0.4091], ["Si", 0.6667, 0.6667, 0.4091], ["Si", 0.8333, 0.0, 0.4091], ["Si", 0.6667, 0.1667, 0.4091], ["Si", 0.8333, 0.5, 0.4091], ["Si", 0.0, 0.8333, 0.4091], ["Si", 0.0, 0.3333, 0.4091], ["C", 1.0, 0.5, 0.3963], ["C", 0.1667, 0.8333, 0.3963], ["C", 0.0, 0.0, 0.3963], ["C", 0.1667, 0.3333, 0.3963], ["C", 0.3333, 0.6667, 0.3963], ["C", 0.3333, 0.1667, 0.3963], ["C", 0.5, 0.5, 0.3963], ["C", 0.6667, 0.8333, 0.3963], ["C", 0.5, 1.0, 0.3963], ["C", 0.6667, 0.3333, 0.3963], ["C", 0.8333, 0.6667, 0.3963], ["C", 0.8333, 0.1667, 0.3963], ["Si", 1.0, 0.5, 0.3573], ["Si", 0.1667, 0.8333, 0.3573], ["Si", 0.0, 0.0, 0.3573], ["Si", 0.1667, 0.3333, 0.3573], ["Si", 0.3333, 0.6667, 0.3573], ["Si", 0.3333, 0.1667, 0.3573], ["Si", 0.5, 0.5, 0.3573], ["Si", 0.6667, 0.8333, 0.3573], ["Si", 0.5, 1.0, 0.3573], ["Si", 0.6667, 0.3333, 0.3573], ["Si", 0.8333, 0.6667, 0.3573], ["Si", 0.8333, 0.1667, 0.3573], ["C", 0.1667, 0.6667, 0.3443], ["C", 0.3333, 0.0, 0.3443], ["C", 0.1667, 0.1667, 0.3443], ["C", 0.3333, 0.5, 0.3443], ["C", 0.5, 0.8333, 0.3443], ["C", 0.5, 0.3333, 0.3443], ["C", 0.6667, 0.6667, 0.3443], ["C", 0.8333, 0.0, 0.3443], ["C", 0.6667, 0.1667, 0.3443], ["C", 0.8333, 0.5, 0.3443], ["C", 0.0, 0.8333, 0.3443], ["C", 0.0, 0.3333, 0.3443], ["H", 0.1667, 0.6667, 0.3222], ["H", 0.3333, 0.0, 0.3222], ["H", 0.1667, 0.1667, 0.3222], ["H", 0.3333, 0.5, 0.3222], ["H", 0.5, 0.8333, 0.3222], ["H", 0.5, 0.3333, 0.3222], ["H", 0.6667, 0.6667, 0.3222], ["H", 0.8333, 0.0, 0.3222], ["H", 0.6667, 0.1667, 0.3222], ["H", 0.8333, 0.5, 0.3222], ["H", 0.0, 0.8333, 0.3222], ["H", 0.0, 0.3333, 0.3222], ["Si", 0.0029, 0.5062, 0.9987], ["Si", 0.165, 0.8339, 0.0104], ["Si", 0.9962, 0.0028, 0.9991], ["Si", 0.1696, 0.3421, 0.9979], ["Si", 0.3363, 0.6747, 0.9993], ["Si", 0.3307, 0.1682, 0.9998], ["Si", 0.5, 0.4997, 0.9989], ["Si", 0.6678, 0.8346, 0.999], ["Si", 0.4999, 0.0014, 0.9996], ["Si", 0.6633, 0.3338, 1.0], ["Si", 0.8322, 0.6672, 0.9982], ["Si", 0.8369, 0.1734, 0.9977], ["C", 0.1682, 0.6687, 0.0144], ["C", 0.3327, 0.0027, 0.0136], ["C", 0.1645, 0.1689, 0.0117], ["C", 0.3362, 0.5059, 0.0122], ["C", 0.5033, 0.8371, 0.0128], ["C", 0.4964, 0.3327, 0.0134], ["C", 0.6671, 0.6672, 0.0122], ["C", 0.8324, 0.0028, 0.0124], ["C", 0.667, 0.1684, 0.0124], ["C", 0.8332, 0.5025, 0.0121], ["C", 0.9974, 0.8352, 0.0128], ["C", 0.0022, 0.339, 0.0122], ["Si", 0.1669, 0.6653, 0.0531], ["Si", 0.3348, 0.0019, 0.053], ["Si", 0.166, 0.1679, 0.0512], ["Si", 0.3341, 0.501, 0.0512], ["Si", 0.5016, 0.834, 0.0515], ["Si", 0.4992, 0.3336, 0.0518], ["Si", 0.6661, 0.6661, 0.0513], ["Si", 0.833, 0.0012, 0.0513], ["Si", 0.6676, 0.1669, 0.0513], ["Si", 0.8328, 0.4999, 0.0512], ["Si", 0.9979, 0.8335, 0.0527], ["Si", 1.0, 0.3339, 0.051], ["C", 0.1667, 0.5, 0.0648], ["C", 0.3333, 0.8333, 0.0648], ["C", 0.1667, 1.0, 0.0648], ["C", 0.3333, 0.3333, 0.0648], ["C", 0.5, 0.6667, 0.0648], ["C", 0.5, 0.1667, 0.0648], ["C", 0.6667, 0.5, 0.0648], ["C", 0.8333, 0.8333, 0.0648], ["C", 0.6667, 1.0, 0.0648], ["C", 0.8333, 0.3333, 0.0648], ["C", 0.0, 0.6667, 0.0648], ["C", 0.0, 0.1667, 0.0648], ["Si", 0.1667, 0.5, 0.1038], ["Si", 0.3333, 0.8333, 0.1038], ["Si", 0.1667, 1.0, 0.1038], ["Si", 0.3333, 0.3333, 0.1038], ["Si", 0.5, 0.6667, 0.1038], ["Si", 0.5, 0.1667, 0.1038], ["Si", 0.6667, 0.5, 0.1038], ["Si", 0.8333, 0.8333, 0.1038], ["Si", 0.6667, 1.0, 0.1038], ["Si", 0.8333, 0.3333, 0.1038], ["Si", 0.0, 0.6667, 0.1038], ["Si", 0.0, 0.1667, 0.1038], ["C", 0.1667, 0.6667, 0.1168], ["C", 0.3333, 0.0, 0.1168], ["C", 0.1667, 0.1667, 0.1168], ["C", 0.3333, 0.5, 0.1168], ["C", 0.5, 0.8333, 0.1168], ["C", 0.5, 0.3333, 0.1168], ["C", 0.6667, 0.6667, 0.1168], ["C", 0.8333, 0.0, 0.1168], ["C", 0.6667, 0.1667, 0.1168], ["C", 0.8333, 0.5, 0.1168], ["C", 0.0, 0.8333, 0.1168], ["C", 0.0, 0.3333, 0.1168], ["Si", 0.1667, 0.6667, 0.1557], ["Si", 0.3333, 0.0, 0.1557], ["Si", 0.1667, 0.1667, 0.1557], ["Si", 0.3333, 0.5, 0.1557], ["Si", 0.5, 0.8333, 0.1557], ["Si", 0.5, 0.3333, 0.1557], ["Si", 0.6667, 0.6667, 0.1557], ["Si", 0.8333, 0.0, 0.1557], ["Si", 0.6667, 0.1667, 0.1557], ["Si", 0.8333, 0.5, 0.1557], ["Si", 0.0, 0.8333, 0.1557], ["Si", 0.0, 0.3333, 0.1557], ["C", 1.0, 0.5, 0.1686], ["C", 0.1667, 0.8333, 0.1686], ["C", 0.0, 0.0, 0.1686], ["C", 0.1667, 0.3333, 0.1686], ["C", 0.3333, 0.6667, 0.1686], ["C", 0.3333, 0.1667, 0.1686], ["C", 0.5, 0.5, 0.1686], ["C", 0.6667, 0.8333, 0.1686], ["C", 0.5, 1.0, 0.1686], ["C", 0.6667, 0.3333, 0.1686], ["C", 0.8333, 0.6667, 0.1686], ["C", 0.8333, 0.1667, 0.1686], ["Si", 1.0, 0.5, 0.2076], ["Si", 0.1667, 0.8333, 0.2076], ["Si", 0.0, 0.0, 0.2076], ["Si", 0.1667, 0.3333, 0.2076], ["Si", 0.3333, 0.6667, 0.2076], ["Si", 0.3333, 0.1667, 0.2076], ["Si", 0.5, 0.5, 0.2076], ["Si", 0.6667, 0.8333, 0.2076], ["Si", 0.5, 1.0, 0.2076], ["Si", 0.6667, 0.3333, 0.2076], ["Si", 0.8333, 0.6667, 0.2076], ["Si", 0.8333, 0.1667, 0.2076], ["C", 0.1667, 0.6667, 0.2206], ["C", 0.3333, 0.0, 0.2206], ["C", 0.1667, 0.1667, 0.2206], ["C", 0.3333, 0.5, 0.2206], ["C", 0.5, 0.8333, 0.2206], ["C", 0.5, 0.3333, 0.2206], ["C", 0.6667, 0.6667, 0.2206], ["C", 0.8333, 0.0, 0.2206], ["C", 0.6667, 0.1667, 0.2206], ["C", 0.8333, 0.5, 0.2206], ["C", 0.0, 0.8333, 0.2206], ["C", 0.0, 0.3333, 0.2206], ["H", 0.1667, 0.6667, 0.2426], ["H", 0.3333, 0.0, 0.2426], ["H", 0.1667, 0.1667, 0.2426], ["H", 0.3333, 0.5, 0.2426], ["H", 0.5, 0.8333, 0.2426], ["H", 0.5, 0.3333, 0.2426], ["H", 0.6667, 0.6667, 0.2426], ["H", 0.8333, 0.0, 0.2426], ["H", 0.6667, 0.1667, 0.2426], ["H", 0.8333, 0.5, 0.2426], ["H", 0.0, 0.8333, 0.2426], ["H", 0.0, 0.3333, 0.2426], ["Ti", 0.4722, 0.3153, 0.9447], ["O", 0.5258, 0.5836, 0.8426], ["O", 0.9776, 0.9353, 0.7063], ["O", 0.3192, 0.9915, 0.7362], ["Ti", 0.5914, 0.5475, 0.7117], ["O", 0.9777, 0.5484, 0.838], ["O", 0.6773, 0.8281, 0.965], ["Ba", 0.2133, 0.4603, 0.7364], ["O", 0.6317, 0.2446, 0.6729], ["O", 0.7384, 0.5222, 0.7281], ["Ti", 0.392, 0.4707, 0.8189], ["O", 0.4647, 0.984, 0.598], ["O", 0.0375, 0.688, 0.8927], ["Ti", 0.8529, 0.5388, 0.7584], ["Ti", 0.9432, 0.7941, 0.8915], ["O", 0.9887, 0.5009, 0.7457], ["O", 0.6047, 0.124, 0.7558], ["Ba", 0.4931, 0.3443, 0.8762], ["O", 0.7754, 0.6905, 0.9113], ["O", 0.7309, 0.4246, 0.7856], ["O", 0.1005, 0.0873, 0.8114], ["Ti", 0.4611, 0.9558, 0.7434], ["O", 0.3622, 0.3369, 0.9178], ["O", 0.5568, 0.0322, 0.8528], ["Ti", 0.8256, 0.8429, 0.9413], ["O", 0.5366, 0.9371, 0.7105], ["O", 0.6256, 0.3042, 0.5999], ["O", 0.2645, 0.6534, 0.6991], ["O", 0.0236, 0.5399, 0.9665], ["O", 0.5777, 0.6922, 0.7323], ["Ba", 0.3822, 0.1549, 0.6904], ["O", 0.5788, 0.2881, 0.9172], ["O", 0.342, 0.9034, 0.669], ["O", 0.8905, 0.1533, 0.8398], ["O", 0.6477, 0.8237, 0.5995], ["Ba", 0.2847, 0.1379, 0.6162], ["O", 0.4013, 0.2993, 0.8196], ["O", 0.5021, 0.5194, 0.6005], ["O", 0.0022, 0.4903, 0.6008], ["Ti", 0.0144, 0.0996, 0.6892], ["Ba", 0.9573, 0.9856, 0.7592], ["Ti", 0.0404, 0.2255, 0.8175], ["Ba", 0.0588, 0.7427, 0.7061], ["O", 0.9801, 0.9847, 0.9656], ["Ti", 0.4147, 0.8012, 0.6837], ["O", 0.4418, 0.5357, 0.7829], ["O", 0.1212, 0.4781, 0.8889], ["O", 0.4199, 0.7952, 0.7672], ["Ba", 0.1792, 0.7152, 0.7988], ["O", 0.9651, 0.223, 0.7853], ["O", 0.7099, 0.8296, 0.7854], ["O", 0.2701, 0.7556, 0.85], ["Ba", 0.7076, 0.903, 0.8644], ["O", 0.8434, 0.1798, 0.9646], ["O", 0.0368, 0.9289, 0.9169], ["O", 0.0134, 0.0206, 0.5992], ["O", 0.7959, 0.9522, 0.9159], ["Ba", 0.0274, 0.2952, 0.6308], ["O", 0.6472, 0.3337, 0.9668], ["Ti", 0.5484, 0.723, 0.7675], ["O", 0.1817, 0.353, 0.965], ["Ti", 0.3789, 0.9368, 0.8667], ["Ba", 0.8807, 0.8494, 0.6393], ["O", 0.2041, 0.4183, 0.8243], ["O", 0.3328, 0.16, 0.9657], ["O", 0.5006, 0.4838, 0.965], ["Ba", 0.3508, 0.5692, 0.9287], ["Ba", 0.7298, 0.473, 0.641], ["O", 0.8643, 0.0916, 0.6698], ["Ba", 0.2187, 0.8593, 0.9433], ["O", 0.9658, 0.6833, 0.6603], ["Ba", 0.642, 0.0758, 0.93], ["Ba", 0.8498, 0.4872, 0.9309], ["Ti", 0.1005, 0.5992, 0.8672], ["Ba", 0.7813, 0.2263, 0.7105], ["O", 0.3434, 0.6614, 0.5975], ["O", 0.0368, 0.2194, 0.7179], ["O", 0.4745, 0.9958, 0.9671], ["Ti", 0.2684, 0.099, 0.8241], ["O", 0.2051, 0.3262, 0.5972], ["O", 0.9041, 0.8363, 0.8579], ["O", 0.1676, 0.8724, 0.5979], ["O", 0.8244, 0.1592, 0.5993], ["O", 0.6112, 0.5748, 0.6765], ["Ba", 0.63, 0.064, 0.6367], ["Ba", 0.7137, 0.1837, 0.8075], ["O", 0.8438, 0.6885, 0.9648], ["O", 0.2998, 0.0629, 0.8597], ["Ba", 0.8004, 0.654, 0.8197], ["O", 0.4766, 0.7424, 0.6507], ["O", 0.4246, 0.3829, 0.721], ["Ti", 0.4931, 0.6746, 0.6166], ["O", 0.9509, 0.7205, 0.7731], ["O", 0.329, 0.6946, 0.9669], ["Ba", 0.471, 0.2741, 0.7651], ["O", 0.8273, 0.6722, 0.6], ["Ba", 0.1692, 0.7074, 0.6316], ["O", 0.1592, 0.1489, 0.6627], ["O", 0.3213, 0.0116, 0.8009], ["O", 0.3921, 0.8987, 0.9017], ["Ba", 0.0614, 0.1912, 0.9264]]}, "structure_after_r2scan": {"lattice_angstrom": [[9.228, 5.328, 0.0], [-9.228, 5.328, 0.0], [0.0, 0.0, 48.517]], "sites_fractional": [["Si", 0.9976, 0.4946, 0.5682], ["Si", 0.1616, 0.8398, 0.566], ["Si", 0.9983, 0.0, 0.5665], ["Si", 0.1734, 0.3338, 0.565], ["Si", 0.3352, 0.6655, 0.5631], ["Si", 0.3327, 0.1659, 0.5531], ["Si", 0.4998, 0.5002, 0.564], ["Si", 0.667, 0.8323, 0.564], ["Si", 0.4964, 0.9974, 0.566], ["Si", 0.6595, 0.3248, 0.567], ["Si", 0.8311, 0.6629, 0.5669], ["Si", 0.8302, 0.1647, 0.5662], ["C", 0.1656, 0.6684, 0.5543], ["C", 0.3321, 0.9983, 0.5508], ["C", 0.1644, 0.1642, 0.5508], ["C", 0.3344, 0.4998, 0.5508], ["C", 0.5004, 0.8335, 0.5517], ["C", 0.4999, 0.3347, 0.5512], ["C", 0.6665, 0.6652, 0.5519], ["C", 0.8326, 0.9994, 0.5525], ["C", 0.6636, 0.1633, 0.5524], ["C", 0.8303, 0.4948, 0.5539], ["C", 0.995, 0.8321, 0.5524], ["C", 0.0019, 0.3313, 0.5533], ["Si", 0.1653, 0.6664, 0.5141], ["Si", 0.3331, 0.9981, 0.5118], ["Si", 0.1643, 0.1657, 0.5117], ["Si", 0.3335, 0.5003, 0.5125], ["Si", 0.5009, 0.834, 0.513], ["Si", 0.5018, 0.3354, 0.5118], ["Si", 0.6669, 0.6668, 0.5131], ["Si", 0.8329, 0.9993, 0.5135], ["Si", 0.6669, 0.1662, 0.5137], ["Si", 0.8333, 0.4985, 0.5144], ["Si", 0.9981, 0.8323, 0.5137], ["Si", 0.0001, 0.3335, 0.514], ["C", 0.1667, 0.5, 0.5001], ["C", 0.3333, 0.8333, 0.5001], ["C", 0.1667, 1.0, 0.5001], ["C", 0.3333, 0.3333, 0.5001], ["C", 0.5, 0.6667, 0.5001], ["C", 0.5, 0.1667, 0.5001], ["C", 0.6667, 0.5, 0.5001], ["C", 0.8333, 0.8333, 0.5001], ["C", 0.6667, 1.0, 0.5001], ["C", 0.8333, 0.3333, 0.5001], ["C", 0.0, 0.6667, 0.5001], ["C", 0.0, 0.1667, 0.5001], ["Si", 0.1667, 0.5, 0.461], ["Si", 0.3333, 0.8333, 0.461], ["Si", 0.1667, 1.0, 0.461], ["Si", 0.3333, 0.3333, 0.461], ["Si", 0.5, 0.6667, 0.461], ["Si", 0.5, 0.1667, 0.461], ["Si", 0.6667, 0.5, 0.461], ["Si", 0.8333, 0.8333, 0.461], ["Si", 0.6667, 1.0, 0.461], ["Si", 0.8333, 0.3333, 0.461], ["Si", 0.0, 0.6667, 0.461], ["Si", 0.0, 0.1667, 0.461], ["C", 0.1667, 0.6667, 0.448], ["C", 0.3333, 0.0, 0.448], ["C", 0.1667, 0.1667, 0.448], ["C", 0.3333, 0.5, 0.448], ["C", 0.5, 0.8333, 0.448], ["C", 0.5, 0.3333, 0.448], ["C", 0.6667, 0.6667, 0.448], ["C", 0.8333, 0.0, 0.448], ["C", 0.6667, 0.1667, 0.448], ["C", 0.8333, 0.5, 0.448], ["C", 0.0, 0.8333, 0.448], ["C", 0.0, 0.3333, 0.448], ["Si", 0.1667, 0.6667, 0.4091], ["Si", 0.3333, 0.0, 0.4091], ["Si", 0.1667, 0.1667, 0.4091], ["Si", 0.3333, 0.5, 0.4091], ["Si", 0.5, 0.8333, 0.4091], ["Si", 0.5, 0.3333, 0.4091], ["Si", 0.6667, 0.6667, 0.4091], ["Si", 0.8333, 0.0, 0.4091], ["Si", 0.6667, 0.1667, 0.4091], ["Si", 0.8333, 0.5, 0.4091], ["Si", 0.0, 0.8333, 0.4091], ["Si", 0.0, 0.3333, 0.4091], ["C", 1.0, 0.5, 0.3963], ["C", 0.1667, 0.8333, 0.3963], ["C", 0.0, 0.0, 0.3963], ["C", 0.1667, 0.3333, 0.3963], ["C", 0.3333, 0.6667, 0.3963], ["C", 0.3333, 0.1667, 0.3963], ["C", 0.5, 0.5, 0.3963], ["C", 0.6667, 0.8333, 0.3963], ["C", 0.5, 1.0, 0.3963], ["C", 0.6667, 0.3333, 0.3963], ["C", 0.8333, 0.6667, 0.3963], ["C", 0.8333, 0.1667, 0.3963], ["Si", 1.0, 0.5, 0.3573], ["Si", 0.1667, 0.8333, 0.3573], ["Si", 0.0, 0.0, 0.3573], ["Si", 0.1667, 0.3333, 0.3573], ["Si", 0.3333, 0.6667, 0.3573], ["Si", 0.3333, 0.1667, 0.3573], ["Si", 0.5, 0.5, 0.3573], ["Si", 0.6667, 0.8333, 0.3573], ["Si", 0.5, 1.0, 0.3573], ["Si", 0.6667, 0.3333, 0.3573], ["Si", 0.8333, 0.6667, 0.3573], ["Si", 0.8333, 0.1667, 0.3573], ["C", 0.1667, 0.6667, 0.3443], ["C", 0.3333, 0.0, 0.3443], ["C", 0.1667, 0.1667, 0.3443], ["C", 0.3333, 0.5, 0.3443], ["C", 0.5, 0.8333, 0.3443], ["C", 0.5, 0.3333, 0.3443], ["C", 0.6667, 0.6667, 0.3443], ["C", 0.8333, 0.0, 0.3443], ["C", 0.6667, 0.1667, 0.3443], ["C", 0.8333, 0.5, 0.3443], ["C", 0.0, 0.8333, 0.3443], ["C", 0.0, 0.3333, 0.3443], ["H", 0.1667, 0.6667, 0.3222], ["H", 0.3333, 0.0, 0.3222], ["H", 0.1667, 0.1667, 0.3222], ["H", 0.3333, 0.5, 0.3222], ["H", 0.5, 0.8333, 0.3222], ["H", 0.5, 0.3333, 0.3222], ["H", 0.6667, 0.6667, 0.3222], ["H", 0.8333, 0.0, 0.3222], ["H", 0.6667, 0.1667, 0.3222], ["H", 0.8333, 0.5, 0.3222], ["H", 0.0, 0.8333, 0.3222], ["H", 0.0, 0.3333, 0.3222], ["Si", 0.0025, 0.5056, 0.9988], ["Si", 0.1652, 0.8327, 0.0099], ["Si", 0.9975, 0.0011, 0.9992], ["Si", 0.1688, 0.3407, 0.9981], ["Si", 0.3363, 0.6733, 0.9998], ["Si", 0.3309, 0.167, 0.0002], ["Si", 0.4999, 0.4987, 0.9993], ["Si", 0.6669, 0.8328, 0.9996], ["Si", 0.5014, 0.0008, 0.9997], ["Si", 0.664, 0.3331, 0.0001], ["Si", 0.8314, 0.6654, 0.9992], ["Si", 0.8374, 0.1724, 0.9979], ["C", 0.1679, 0.6677, 0.0144], ["C", 0.3331, 0.0014, 0.0134], ["C", 0.1646, 0.1679, 0.0117], ["C", 0.336, 0.5044, 0.0123], ["C", 0.5034, 0.8363, 0.013], ["C", 0.497, 0.3321, 0.0134], ["C", 0.6663, 0.6661, 0.0125], ["C", 0.8331, 0.0015, 0.0122], ["C", 0.6677, 0.168, 0.0124], ["C", 0.8329, 0.501, 0.0123], ["C", 0.9979, 0.8342, 0.013], ["C", 0.0021, 0.3382, 0.0122], ["Si", 0.1668, 0.6654, 0.0531], ["Si", 0.3344, 0.0012, 0.0529], ["Si", 0.1658, 0.1675, 0.0511], ["Si", 0.3342, 0.5009, 0.0512], ["Si", 0.5017, 0.8339, 0.0516], ["Si", 0.4992, 0.3335, 0.0518], ["Si", 0.6658, 0.6657, 0.0514], ["Si", 0.8332, 0.001, 0.0512], ["Si", 0.6677, 0.1668, 0.0512], ["Si", 0.8326, 0.4994, 0.0513], ["Si", 0.9983, 0.8332, 0.0528], ["Si", 0.9999, 0.334, 0.051], ["C", 0.1667, 0.5, 0.0648], ["C", 0.3333, 0.8333, 0.0648], ["C", 0.1667, 1.0, 0.0648], ["C", 0.3333, 0.3333, 0.0648], ["C", 0.5, 0.6667, 0.0648], ["C", 0.5, 0.1667, 0.0648], ["C", 0.6667, 0.5, 0.0648], ["C", 0.8333, 0.8333, 0.0648], ["C", 0.6667, 1.0, 0.0648], ["C", 0.8333, 0.3333, 0.0648], ["C", 0.0, 0.6667, 0.0648], ["C", 0.0, 0.1667, 0.0648], ["Si", 0.1667, 0.5, 0.1038], ["Si", 0.3333, 0.8333, 0.1038], ["Si", 0.1667, 1.0, 0.1038], ["Si", 0.3333, 0.3333, 0.1038], ["Si", 0.5, 0.6667, 0.1038], ["Si", 0.5, 0.1667, 0.1038], ["Si", 0.6667, 0.5, 0.1038], ["Si", 0.8333, 0.8333, 0.1038], ["Si", 0.6667, 1.0, 0.1038], ["Si", 0.8333, 0.3333, 0.1038], ["Si", 0.0, 0.6667, 0.1038], ["Si", 0.0, 0.1667, 0.1038], ["C", 0.1667, 0.6667, 0.1168], ["C", 0.3333, 0.0, 0.1168], ["C", 0.1667, 0.1667, 0.1168], ["C", 0.3333, 0.5, 0.1168], ["C", 0.5, 0.8333, 0.1168], ["C", 0.5, 0.3333, 0.1168], ["C", 0.6667, 0.6667, 0.1168], ["C", 0.8333, 0.0, 0.1168], ["C", 0.6667, 0.1667, 0.1168], ["C", 0.8333, 0.5, 0.1168], ["C", 0.0, 0.8333, 0.1168], ["C", 0.0, 0.3333, 0.1168], ["Si", 0.1667, 0.6667, 0.1557], ["Si", 0.3333, 0.0, 0.1557], ["Si", 0.1667, 0.1667, 0.1557], ["Si", 0.3333, 0.5, 0.1557], ["Si", 0.5, 0.8333, 0.1557], ["Si", 0.5, 0.3333, 0.1557], ["Si", 0.6667, 0.6667, 0.1557], ["Si", 0.8333, 0.0, 0.1557], ["Si", 0.6667, 0.1667, 0.1557], ["Si", 0.8333, 0.5, 0.1557], ["Si", 0.0, 0.8333, 0.1557], ["Si", 0.0, 0.3333, 0.1557], ["C", 1.0, 0.5, 0.1686], ["C", 0.1667, 0.8333, 0.1686], ["C", 0.0, 0.0, 0.1686], ["C", 0.1667, 0.3333, 0.1686], ["C", 0.3333, 0.6667, 0.1686], ["C", 0.3333, 0.1667, 0.1686], ["C", 0.5, 0.5, 0.1686], ["C", 0.6667, 0.8333, 0.1686], ["C", 0.5, 1.0, 0.1686], ["C", 0.6667, 0.3333, 0.1686], ["C", 0.8333, 0.6667, 0.1686], ["C", 0.8333, 0.1667, 0.1686], ["Si", 1.0, 0.5, 0.2076], ["Si", 0.1667, 0.8333, 0.2076], ["Si", 0.0, 0.0, 0.2076], ["Si", 0.1667, 0.3333, 0.2076], ["Si", 0.3333, 0.6667, 0.2076], ["Si", 0.3333, 0.1667, 0.2076], ["Si", 0.5, 0.5, 0.2076], ["Si", 0.6667, 0.8333, 0.2076], ["Si", 0.5, 1.0, 0.2076], ["Si", 0.6667, 0.3333, 0.2076], ["Si", 0.8333, 0.6667, 0.2076], ["Si", 0.8333, 0.1667, 0.2076], ["C", 0.1667, 0.6667, 0.2206], ["C", 0.3333, 0.0, 0.2206], ["C", 0.1667, 0.1667, 0.2206], ["C", 0.3333, 0.5, 0.2206], ["C", 0.5, 0.8333, 0.2206], ["C", 0.5, 0.3333, 0.2206], ["C", 0.6667, 0.6667, 0.2206], ["C", 0.8333, 0.0, 0.2206], ["C", 0.6667, 0.1667, 0.2206], ["C", 0.8333, 0.5, 0.2206], ["C", 0.0, 0.8333, 0.2206], ["C", 0.0, 0.3333, 0.2206], ["H", 0.1667, 0.6667, 0.2426], ["H", 0.3333, 0.0, 0.2426], ["H", 0.1667, 0.1667, 0.2426], ["H", 0.3333, 0.5, 0.2426], ["H", 0.5, 0.8333, 0.2426], ["H", 0.5, 0.3333, 0.2426], ["H", 0.6667, 0.6667, 0.2426], ["H", 0.8333, 0.0, 0.2426], ["H", 0.6667, 0.1667, 0.2426], ["H", 0.8333, 0.5, 0.2426], ["H", 0.0, 0.8333, 0.2426], ["H", 0.0, 0.3333, 0.2426], ["Ti", 0.474, 0.3128, 0.9457], ["O", 0.5254, 0.5104, 0.8433], ["O", 0.0242, 0.924, 0.7074], ["O", 0.3506, 0.9539, 0.7341], ["Ti", 0.6376, 0.5168, 0.7136], ["O", 0.981, 0.5102, 0.841], ["O", 0.6733, 0.8243, 0.9653], ["Ba", 0.245, 0.4297, 0.7373], ["O", 0.6645, 0.2153, 0.6718], ["O", 0.7921, 0.4926, 0.727], ["Ti", 0.4022, 0.406, 0.8177], ["O", 0.4669, 0.9807, 0.5986], ["O", 0.0657, 0.6809, 0.8942], ["Ti", 0.8829, 0.502, 0.7607], ["Ti", 0.9898, 0.8056, 0.8909], ["O", 0.038, 0.4821, 0.7542], ["O", 0.6277, 0.0721, 0.7563], ["Ba", 0.4304, 0.2637, 0.8781], ["O", 0.8237, 0.7154, 0.9122], ["O", 0.7505, 0.3784, 0.7853], ["O", 0.1089, 0.0247, 0.8089], ["Ti", 0.4838, 0.9079, 0.7428], ["O", 0.3593, 0.3318, 0.9196], ["O", 0.5617, 0.9699, 0.8507], ["Ti", 0.8246, 0.8378, 0.9439], ["O", 0.5665, 0.8943, 0.71], ["O", 0.6171, 0.3019, 0.5991], ["O", 0.2881, 0.6204, 0.7007], ["O", 0.0222, 0.5411, 0.9665], ["O", 0.6352, 0.6649, 0.7358], ["Ba", 0.4107, 0.1276, 0.6894], ["O", 0.5717, 0.2764, 0.917], ["O", 0.3633, 0.8704, 0.6706], ["O", 0.9055, 0.1024, 0.8402], ["O", 0.6549, 0.8187, 0.5989], ["Ba", 0.3094, 0.1551, 0.6146], ["O", 0.4132, 0.2353, 0.8172], ["O", 0.5036, 0.5043, 0.5987], ["O", 0.002, 0.4876, 0.6016], ["Ti", 0.0455, 0.0794, 0.6885], ["Ba", 0.954, 0.9214, 0.7601], ["Ti", 0.0484, 0.1611, 0.8166], ["Ba", 0.0874, 0.7163, 0.7061], ["O", 0.9836, 0.9787, 0.9652], ["Ti", 0.4349, 0.7647, 0.6839], ["O", 0.457, 0.4832, 0.7825], ["O", 0.0977, 0.4323, 0.893], ["O", 0.4353, 0.7404, 0.7653], ["Ba", 0.1928, 0.6569, 0.7998], ["O", 0.9666, 0.1572, 0.785], ["O", 0.7149, 0.7803, 0.7908], ["O", 0.2794, 0.6923, 0.8526], ["Ba", 0.7246, 0.8644, 0.8678], ["O", 0.8451, 0.1773, 0.9649], ["O", 0.1045, 0.9651, 0.9092], ["O", 0.0153, 0.0268, 0.5993], ["O", 0.8081, 0.951, 0.9172], ["Ba", 0.0264, 0.2772, 0.6308], ["O", 0.6494, 0.3339, 0.9668], ["Ti", 0.5683, 0.675, 0.7695], ["O", 0.1812, 0.3519, 0.9653], ["Ti", 0.3883, 0.8797, 0.8664], ["Ba", 0.9156, 0.8395, 0.6379], ["O", 0.2137, 0.3502, 0.8233], ["O", 0.3334, 0.1576, 0.9661], ["O", 0.502, 0.4835, 0.9653], ["Ba", 0.3474, 0.5618, 0.9301], ["Ba", 0.7664, 0.4546, 0.6392], ["O", 0.8879, 0.0549, 0.6691], ["Ba", 0.2332, 0.8552, 0.9435], ["O", 0.998, 0.6693, 0.6601], ["Ba", 0.6517, 0.0741, 0.9302], ["Ba", 0.8475, 0.4873, 0.9312], ["Ti", 0.1, 0.5622, 0.8703], ["Ba", 0.8019, 0.1846, 0.7105], ["O", 0.3578, 0.6565, 0.5972], ["O", 0.0617, 0.208, 0.7146], ["O", 0.4809, 0.9965, 0.967], ["Ti", 0.2776, 0.0356, 0.821], ["O", 0.2074, 0.33, 0.5973], ["O", 0.9265, 0.8119, 0.8568], ["O", 0.1655, 0.8756, 0.5985], ["O", 0.8223, 0.16, 0.5994], ["O", 0.6483, 0.5447, 0.6786], ["Ba", 0.638, 0.0264, 0.6363], ["Ba", 0.7271, 0.1343, 0.8088], ["O", 0.8392, 0.6841, 0.9657], ["O", 0.2977, 0.9908, 0.8566], ["Ba", 0.8073, 0.6033, 0.8235], ["O", 0.4944, 0.71, 0.6507], ["O", 0.4702, 0.3523, 0.7224], ["Ti", 0.5069, 0.6599, 0.6151], ["O", 0.9619, 0.6787, 0.7767], ["O", 0.3307, 0.6939, 0.9674], ["Ba", 0.4918, 0.2201, 0.7648], ["O", 0.824, 0.6614, 0.6], ["Ba", 0.1978, 0.714, 0.6287], ["O", 0.1929, 0.1344, 0.6627], ["O", 0.3333, 0.9509, 0.7978], ["O", 0.4122, 0.8656, 0.9022], ["Ba", 0.0635, 0.1891, 0.9264]]}, "definitions": "The barrier for holes is the channel's valence edge less the insulator's, and that for electrons is the insulator's conduction edge less the channel's. By our own rule, the glass's valence edge passes over one filled level for every 20 anions, which in oxides usually puts it 0.2 to 0.7 eV under the highest, and with nitrogen can put it further. Its conduction edge passes over up to as many empty levels that are spread over fewer than ten atoms.", "run_times": ["r²SCAN and HSE06 on the channel's crystal (8 atoms): 8 s on 16 vCPUs (Intel Xeon).", "melt, quench and vibrations of the glass with PET-MAD, 6 runs (96 atoms): 1,860 to 1,978 s each on 4 vCPUs (AMD EPYC).", "r²SCAN relaxation of the glass in the DFT code, 6 runs (96 atoms): 281 to 970 s each on 16 vCPUs (AMD EPYC, Intel Xeon).", "levels of the glass in the DFT code, once with HSE06 and twice with dielectric-dependent PBE0, 6 runs (96 atoms): 340 to 769 s each on 16 vCPUs (AMD EPYC, Intel Xeon).", "melt and quench of the insulator on the channel with PET-MAD, 10 runs (269 atoms): 822 to 2,001 s each on 16 vCPUs (AMD EPYC, Intel Xeon).", "r²SCAN relaxation of the stack in the DFT code, 10 runs (365 atoms): 262 to 728 s each on 16 vCPUs (AMD EPYC, Intel Xeon)."]}